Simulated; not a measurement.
{"formula": "PdCrTaO6", "space_group": "P4_2nm", "property": "relaxed structure and formation energy", "method": {"name": "r²SCAN+U (U = 1 eV on Cr)", "program": "dft", "known_error": "On oxides and halides with a U in our tests, it missed measured formation enthalpies by 0.03 eV per atom and volumes by 1% on average. Its competing phases and elements may have used any of our builds. Put on one zero, their energies agreed within 0.13 meV per atom in nine of ten, but about one magnetic run in fifty ended in another state."}, "notes": ["A learned potential took the relaxation's first steps, and DFT finished it. No distortion of lower symmetry was looked for, except any that an order of spins or orbitals brings, so the crystal may be unstable against one.", "The values with spin–orbit coupling rest on a further run, with no atom moved and the spins started along c. All the others leave it out.", "The hull is built from a list of measured and predicted phases of these elements, in the same method. Most of those were relaxed by a learned potential and then loosely by DFT, which in a few left the potential's cell as it was.", "The energies of the metals with a U, and of O₂, F₂ and Cl₂, each have a shift that is fitted to measured formation enthalpies.", "A label such as O1 counts that element's sites, in the structure's order.", "The formation energy is relative to fcc Pd (ferromagnetic in r²SCAN, unlike the real metal; the moments lower that metal by about 10 meV per Pd atom), Cr's fitted energy, bcc Ta and O₂'s fitted energy.", "Our list of phases has no other structure of this formula, so none was compared.", "Its gap is called direct or indirect in the zone of the magnetic cell, which is twice as large as the crystal's primitive cell and folds its bands.", "In our tests on oxides, the gap in r²SCAN with a U missed measured ones by 0.5 eV on average, and was about as often too wide as too narrow.", "r²SCAN+U can choose the wrong magnetic order, or give one to a crystal that really has none."], "values": {"formation_energy_eV_per_atom": -2.087, "energy_above_hull_meV_per_atom": 15, "band_gap_eV": 0.7, "gap_is_direct": false, "least_direct_gap_eV": 0.81, "density_g_per_cm3": 7.44, "volume_Å3_per_atom": 10.79, "magnetic_order": "antiferromagnetic", "kind_of_order_is_decided_in_this_method": true, "net_moment_μB_per_formula_unit": 0.0, "formation_energy_with_spin_orbit_eV_per_atom": -2.088, "band_gap_with_spin_orbit_eV": 0.7, "dimensions_of_bonding": 3, "is_polar": true, "nearest_neighbours_Å": {"Cr–O": 1.96, "Ta–O": 1.96, "Pd–O": 1.99}, "neighbours": {"Pd": "6 O (2 at 1.99, 2 at 2.00 and 2 at 2.02 Å) [PdO₆ octahedron, angles 78 to 101°]", "Cr": "6 O (2 at 1.96, 2 at 1.97 and 2 at 2.00 Å) [CrO₆ octahedron, angles 79 to 100°]", "Ta": "6 O (2 at 1.96, 2 at 1.97 and 2 at 2.00 Å) [TaO₆ octahedron, angles 81 to 99°]", "O1": "1 Cr at 1.96 Å, 1 Pd at 2.00 Å and 1 Ta at 2.00 Å", "O2": "1 Ta at 1.96 Å, 1 Pd at 1.99 Å and 1 Cr at 2.00 Å", "O3": "1 Cr at 1.97 Å, 1 Ta at 1.97 Å and 1 Pd at 2.02 Å"}, "shortest_distances_of_other_pairs_Å": {"Cr–Ta": 3.03, "Pd–Cr": 3.05, "Pd–Ta": 3.05}, "lowest_mixture_of_other_formulas": [{"formula": "Ta2O5", "space_group": "C2/c", "share_of_atoms": 0.389, "formation_energy_eV_per_atom": -3.196, "structure_is_by_analogy": true}, {"formula": "CrO2", "space_group": "P4_2/mnm", "share_of_atoms": 0.333, "formation_energy_eV_per_atom": -2.077, "structure_is_from": "the Materials Project"}, {"formula": "Pd2O3", "space_group": "Cmmm", "share_of_atoms": 0.278, "formation_energy_eV_per_atom": -0.599, "structure_is_from": "OQMD"}], "energy_above_that_mixture_meV_per_atom": 15}, "structure": {"cell": {"a": 4.612, "c": 9.13}, "sites": [["Pd", "2a", 0, 0, 0], ["Cr", "2a", 0, 0, 0.3339], ["Ta", "2a", 0, 0, 0.6654], ["O", "4c", 0.1934, 0.1934, 0.1695], ["O", "4c", 0.1955, 0.1955, 0.5022], ["O", "4c", 0.1974, 0.1974, 0.8293]], "relaxed_in": "r²SCAN+U (U = 1 eV on Cr)", "before_relaxation": {"source": "a calculated one from the Alexandria database", "space_group": "P4_2nm", "cell": {"a": 4.678, "c": 9.266}, "sites": [["Pd", "2a", 0, 0, 0], ["Cr", "2a", 0, 0, 0.3335], ["Ta", "2a", 0, 0, 0.6647], ["O", "4c", 0.1944, 0.1944, 0.1692], ["O", "4c", 0.1952, 0.1952, 0.5037], ["O", "4c", 0.1957, 0.1957, 0.8284]]}}, "notes_on_the_results": {"notes": ["Through its 6 O, Pd shares edges with 1 Cr and 1 Ta, and corners with 4 Cr and 4 Ta. Through its 6 O, Cr shares edges with 1 Pd and 1 Ta, and corners with 4 Pd and 4 Ta. Through its 6 O, Ta shares edges with 1 Pd and 1 Cr, and corners with 4 Pd and 4 Cr.", "Occupations of the d shells' natural orbitals, out of 1 for each spin, with U = 1 eV on Cr: Cr, majority 0.97, 0.96, 0.94, 0.31, 0.30 and minority 0.24 × 2, 0.10 × 2, 0.07."]}, "run_times": {"relaxation_and_ground_state": ["The learned potential PET-OMat, first guess at the structure, which DFT may not use (18 atoms): 10 s on 4 vCPUs (AMD EPYC).", "r²SCAN+U single point, 8 runs (18 atoms): from 12 s (100 k-points, light settings) to 42 s (192 k-points, spin-polarised) on 4 vCPUs (AMD EPYC), summing to 3.1 min.", "r²SCAN+U single point, 8 runs (spin-polarised): from 18 s (18 atoms, 256 k-points) to 39 s (36 atoms, 96 k-points) on 16 vCPUs (AMD EPYC), summing to 3.2 min.", "r²SCAN+U search for the lowest filling of the orbitals (18 atoms, 18 k-points, spin-polarised, light settings): 33 s on 4 vCPUs (AMD EPYC).", "r²SCAN+U relaxation (18 atoms, 100 k-points, spin-polarised, 6 steps): 20 s on 16 vCPUs (AMD EPYC).", "r²SCAN+U single point with band energies, 4 runs (36 atoms, spin-polarised): from 25 s (32 k-points, bands at 14 k-points) to 2.4 min (96 k-points, bands at 130 k-points) on 16 vCPUs (AMD EPYC), summing to 4.6 min.", "r²SCAN+U+SOC single point with band energies (36 atoms, 32 k-points, bands at 14 k-points): 73 s on 16 vCPUs (AMD EPYC).", "Together these used 2.8 vCPU-hours."]}}